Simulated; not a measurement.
{"formula": "LaCuPF", "space_group": "P4/nmm", "property": "Bader charges", "method": {"name": "r²SCAN, with Bader's analysis of the density", "program": "our DFT code", "known_error": "In our tests on over 100 crystals, our DFT code's and VASP's mean charges of an element differed by 0.01 e in the median, and by about 0.3 e at most, in perchlorates, where our DFT code's match a calculation with all the electrons."}, "notes": ["A Bader charge is not an oxidation state: in a salt it's usually smaller, and in an alloy it also counts how the atoms share the space.", "Our own script averages the atoms' charges, and gives any maximum of the density on a bond between two like atoms of a non-metal or metalloid to those atoms.", "Electrons between the atoms, as in an electride, count as an atom's unless the density has a maximum there.", "The remaining notes are on the crystal's structure and ground state.", "r²SCAN puts Cu's and Ag's filled d levels too high, so such a compound's gap is typically 0.6 to 1.1 eV too narrow, and can close."], "values": {"mean_charges_e": {"La": 1.9, "Cu": 0.18, "P": -1.25, "F": -0.83}, "mean_basin_volumes_Å3": {"La": 19.2, "Cu": 12.3, "P": 22.0, "F": 12.5}}, "structure": {"origin_choice": 2, "cell": {"a": 3.923, "c": 8.569}, "sites": [["La", "2c", 0.25, 0.25, 0.3076], ["Cu", "2a", 0.75, 0.25, 0], ["P", "2c", 0.25, 0.25, 0.8374], ["F", "2b", 0.75, 0.25, 0.5]], "relaxed_in": "r²SCAN", "starting_structure": "a calculated one from the Alexandria database"}, "ground_state": {"method": "r²SCAN", "program": "our DFT code", "energy_above_hull_meV_per_atom": 0, "magnetic_order": "none"}, "run_times": {"this_property": ["Our DFT code, r²SCAN single point with Bader charges (8 atoms, 648 k-points): 22 s on 4 vCPUs (AMD EPYC)."]}}